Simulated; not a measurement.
{"formula": "Mg15Zr", "space_group": "P-6m2", "property": "Bader charges", "method": {"name": "r²SCAN, with Bader's analysis of the density", "program": "our DFT code", "known_error": "In our tests on over 100 crystals, our DFT code's and VASP's mean charges of an element differed by 0.01 e in the median, and by about 0.3 e at most, in perchlorates, where our DFT code's match a calculation with all the electrons."}, "notes": ["Sites are numbered by element in the order of the structure's list, and are given only where an element's atoms differ by 0.05 e or more.", "A Bader charge is not an oxidation state: in a salt it's usually smaller, and in an alloy it also counts how the atoms share the space.", "Our own script averages the atoms' charges, and gives any maximum of the density on a bond between two like atoms of a non-metal or metalloid to those atoms.", "Electrons between the atoms, as in an electride, count as an atom's unless the density has a maximum there."], "structure": {"cell": {"a": 6.398, "c": 10.168}, "sites": [["Mg", "1a", 0, 0, 0], ["Mg", "2h", "1/3", "2/3", 0.2555], ["Mg", "3j", 0.4992, 0.5008, 0], ["Mg", "3k", 0.5037, 0.4963, 0.5], ["Mg", "6n", 0.836, 0.164, 0.2511], ["Zr", "1b", 0, 0, 0.5]], "relaxed_in": "r²SCAN", "starting_structure": "a calculated one from the Materials Project"}, "values": {"mean_charges_e": {"Mg": 0.41, "Zr": -6.15}, "charges_of_unlike_sites_e": {"Mg1": -1.16, "Mg2": 0.17, "Mg3": 0.01, "Mg4": 0.85, "Mg5": 0.73}, "mean_basin_volumes_Å3": {"Mg": 18.4, "Zr": 84.9}}, "ground_state": {"method": "r²SCAN", "program": "our DFT code", "energy_above_hull_meV_per_atom": 21, "magnetic_order": "none"}, "run_times": {"this_property": ["Our DFT code, r²SCAN single point with Bader charges (16 atoms, 847 k-points): 50 s on 16 vCPUs (AMD EPYC)."]}}